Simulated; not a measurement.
{"formula": "CdO", "space_group": "I4/mcm", "property": "Bader charges", "method": {"name": "r²SCAN, with Bader's analysis of the density", "program": "our DFT code", "known_error": "In our tests on over 100 crystals, our DFT code's and VASP's mean charges of an element differed by 0.01 e in the median, and by about 0.3 e at most, in perchlorates, where our DFT code's match a calculation with all the electrons."}, "notes": ["A Bader charge is not an oxidation state: in a salt it's usually smaller, and in an alloy it also counts how the atoms share the space.", "Our own script averages the atoms' charges, and gives any maximum of the density on a bond between two like atoms of a non-metal or metalloid to those atoms.", "The remaining notes are on the crystal's structure and ground state.", "The gap of an oxide of Zn, Cd, In or tetravalent Sn in r²SCAN is often half the real one."], "structure": {"cell": {"a": 7.647, "c": 4.698}, "sites": [["Cd", "8h", 0.1504, 0.6504, 0], ["O", "8h", 0.3531, 0.8531, 0]], "relaxed_in": "r²SCAN", "starting_structure": "a calculated one from the Alexandria database"}, "values": {"mean_charges_e": {"Cd": 1.23, "O": -1.23}, "mean_basin_volumes_Å3": {"Cd": 17.4, "O": 14.9}}, "ground_state": {"method": "r²SCAN", "program": "our DFT code", "energy_above_hull_meV_per_atom": 110, "magnetic_order": "none"}, "notes_on_the_results": {"notes": ["The basins leave out 6% of the cell, where the density is under 0.001 electrons per bohr³.", "The remaining notes are on the crystal's structure and ground state.", "The crystal lies 110 meV per atom above another structure of this formula, a measured one (COD 9006671) in space group Fm-3m."]}, "run_times": {"this_property": ["Our DFT code, r²SCAN single point with Bader charges (8 atoms, 320 k-points): 9 s on 4 vCPUs (AMD EPYC)."]}}